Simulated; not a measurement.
{"formula": "Cs2CaU2O7", "space_group": "I4/mmm", "property": "effective masses", "method": {"name": "r²SCAN+U without spin–orbit coupling or phonons, as the bare bands' conductivity masses, averaged over each edge's carriers at 300 K", "program": "The DFT code and BoltzTraP2 26.3.1"}, "notes": ["A carrier's mass is the harmonic mean over directions.", "The distance to the next band is the least at one k-point, among the states within 0.1 eV of the edge.", "The masses are averaged over magnetic domains.", "The moments are held in their order, which a real crystal may have lost at 300 K. Another order, even of nearly the same energy, can halve or double a heavy mass.", "Values are capped at 50 mₑ. A heavier mass is only rough, and the interpolation's noise can make it far too light.", "These masses can depend strongly on the U, and with the same U two codes differed by a quarter in one of our tests. Real carriers in such a crystal may hop as small polarons, which are left out.", "In reality an actinide's 5f bands are much changed by spin–orbit coupling and by correlation, which are left out, so the figures for any edge that is made of them are only a rough guide.", "The remaining notes are on the crystal's structure and ground state.", "The ground state's moments on uranium are the spins alone, without the orbital moments that spin–orbit coupling brings. The real moments on uranium, and their order, may be quite different, or they may vanish.", "In our tests on UO₂, CeO₂ and CeF₃, the gap in r²SCAN+U was about 1 to 3 eV too narrow (against the measured gaps in Chen and Kaltsoyannis, J. Phys. Chem. C 126, 11426, 2022; Lukens et al., Chemical Science, 2023; and Itoh et al., Journal of Luminescence, 2009).", "With spin–orbit coupling a gap in r²SCAN+U is usually too narrow, so it needn't be nearer the real one than the gap without.", "r²SCAN+U can choose the wrong magnetic order, or give one to a crystal that really has none."], "caution": "Some of these results are doubtful; see the notes after them.", "values": {"electron_mass_mₑ": 5.3, "electron_masses_by_direction_mₑ": {"in the ab plane": 3.5, "along c": "over 50"}, "electron_density_of_states_mass_mₑ": 11, "effective_density_of_conduction_states_at_300_K_per_cm3": 9.3e+20, "distance_to_the_next_conduction_band_of_its_spin_eV": 0.0, "hole_mass_mₑ": "over 50", "hole_masses_by_direction_mₑ": {"in the ab plane": "over 50", "along c": "over 50"}, "hole_density_of_states_mass_mₑ": 39, "effective_density_of_valence_states_at_300_K_per_cm3": 6.2e+21, "distance_to_the_next_valence_band_of_its_spin_eV": 0.0}, "structure": {"cell": {"a": 4.35, "c": 23.603}, "sites": [["Cs", "4e", 0, 0, 0.193], ["Ca", "2a", 0, 0, 0], ["U", "4e", 0, 0, 0.4109], ["O", "2b", 0, 0, 0.5], ["O", "4e", 0, 0, 0.326], ["O", "8g", 0, 0.5, 0.0757]], "relaxed_in": "r²SCAN+U (U = 1 eV on uranium)", "starting_structure": "a calculated one from the Alexandria database"}, "ground_state": {"method": "r²SCAN+U", "program": "dft", "energy_above_hull_meV_per_atom": 44, "magnetic_order": "antiferromagnetic"}, "notes_on_the_results": {"notes": ["Electrons: 3.55 mₑ in the ab plane and 140 along c, with a harmonic mean of 5.27. Their density-of-states mass, with all bands and valleys, is 11.1 mₑ. At the edge's own wavevector, the next band of its spin lies 0.01 eV higher. Among the states within 0.1 eV of the edge, that vertical distance falls to zero.", "Holes: 340 mₑ in the ab plane and 4400 along c, with a harmonic mean of 490. Their density-of-states mass, with all bands and valleys, is 39.4 mₑ. Two bands of one spin meet at the edge, to within 5 meV.", "The magnetic cell is twice as large as the crystal's primitive cell. That folds the bands, so the next band can be the same one, brought from another wavevector."], "on_the_method": {"known_error": "We have no test on magnets or on bands as narrow as its electrons' and holes', whose masses depend strongly on the functional and the U, and whose real carriers often hop as small polarons."}}, "run_times": {"this_property": ["r²SCAN+U single point with band energies, 5 runs (24 atoms, 100 k-points, spin-polarised): from 1.7 min (bands at 320 k-points) to 3.8 min (bands at 35 k-points) on 16 vCPUs, summing to 14 min.", "BoltzTraP2, band interpolation and Boltzmann transport (24 atoms, 22 bands, 356 irreducible k-points): 11 s on 4 vCPUs (Intel Xeon).", "Together these used 3.7 vCPU-hours."]}}